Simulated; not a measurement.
{"step": "NiCp(NO)* → Ni(Cp)* + NO*", "covered_by": "(Cp)*, 5 in the cell, or 3.0 a nm²", "abbreviations": {"Cp": "cyclopentadienyl, C5H5"}, "face": "NiAl(110)", "about": "Part of a network of reactions for the thermal atomic layer deposition of NiAl on itself. The slab was cut from the crystal at rev-vdW-DF2's lattice (a = 2.881 Å), and is 6.2 Å thick, with its lowest 50% of atoms held and Al and Ni outermost. In rev-vdW-DF2 it had the lowest surface energy of 8 endings of 5 low-index faces that aren't polar, each in its smallest cell, at chemical potentials midway between those of the film's equilibria with its two neighbouring solids. In rev-vdW-DF2's tests of this slab with Cl, CO and an adatom, a finer k-mesh than the energies' moved an energy of adsorption by up to 0.02 eV (1.2%), a wider cell (where the site was the same) by 0.01 eV (1.1%), and more held layers by 0.04 eV (2.9%), where the percentages are of those energies' mean size.", "method": "Plane-wave PAW DFT in our DFT code. rev-vdW-DF2 made the structures and vibrations, from starts that learned potentials proposed, and r²SCAN+rVV10, optB88-vdW and RPBE are single points on those structures. optB88-vdW is close kin to rev-vdW-DF2, so their agreement shows little. RPBE has no dispersion, so it binds large fragments too weakly, to the slab and to each other. A star marks what is adsorbed. Energies are electronic, with no zero-point energy unless they say so. PET-MAD ran with D3 dispersion. The slab is Al56Ni56, with its lowest 56 atoms held, in a cell of 1.64 nm² by 25 Å, with a dipole correction. Its k-mesh is 2×2 shifted for structures and 3×3 for energies, which are extrapolated from a Gaussian smearing of 0.2 eV. Each energy had a search for lower electronic states. rev-vdW-DF2's also tested for a magnet, and the other methods have spin only where it found one. In a bond or a structure the slab's atoms are marked (s) and the layer's (l), and z is from the slab's highest atom under the layer alone. Atoms count as bonded within 1.22 times the sum of their covalent radii plus 0.1 Å, and hollows of different stacking aren't told apart. Wavenumbers are with the slab held still, so by the reduced mass the stretch of a bond to one of its atoms is too low, by up to about half where that atom is much the lighter. The layer is held still too, so the stretch of a heavy atom's bond to one of its light atoms can be several times too low. The layer's copies are spectators, and whatever the equation names is added to them. Every structure has that same count, which stay whole on the slab but are arranged anew, and its energy is taken against the layer alone, as its own search arranged it, which needn't be the lowest way. What is added can squeeze the spectators into the rest of a small cell, which can cost more than on a wide face at this coverage. Only a metal atom that is added, bare or in a complex, may bond to spectators, and not if one of its ligands is their like. Any other bond to one counts as another species, and so as another step. Whether such a layer would form, or last at a process's temperature, isn't tested here. Each reactant and product is at its lowest found, in a cell of its own with the whole layer. But NiCp(NO)* was sought by landing the free molecule, so a lower form may lie behind a barrier. A path may pass through such a form, and the values still count from the given one.", "the_layer_alone_in_rev-vdW-DF2": {"copies_by_their_bonds": {"C to 1 Al; C to 1 Al and 1 Ni (×2); C to 1 Ni (×2)": 1, "C to 1 Al; C to 1 Al and 1 Ni; C to 1 Ni (×3)": 1, "C to 1 Ni": 1, "C to 1 Al (×2); C to 1 Ni": 1, "C to 1 Al; C to 1 Ni": 1}}, "search": "The learned potential PET-MAD began 18 scans and 40 guesses with the bonds half made, tried tops in 64 further arrangements of the spectators, and refined the lowest. DFT tried 2 of its lowest paths, and a lower one may exist. Moves between sites, of the spectators too, are taken to be faster than the step.", "known_errors": ["Against 15 barriers of small molecules on Ru, Rh, Ir and NiAl, derived from measurements (three are those of functionals that match molecular beams, one of them RPBE), the mean absolute error was 0.41 eV (46% of the mean size) in rev-vdW-DF2, 0.50 (55%) in r²SCAN+rVV10, 0.35 (39%) in optB88-vdW and 0.16 (18%) in RPBE. On average rev-vdW-DF2 put the 7 from the gas 0.56 eV (77%) too low, the 5 splittings on the surface 0.29 eV (31%) too low and the 3 recombinations 0.28 eV (22%) too high. In rev-vdW-DF2, 29 differences between them of over 0.2 eV (0.87 on average) were 58% off, and 86% had the right sign. So rev-vdW-DF2 missed our pass mark (0.2 eV and 25%, with differences under 50% off and 85% right in sign). RPBE met it. Trends between faces are barely tested. No measured case had a halogen, a precursor or a large ligand, or was on Mo or a silicide.", "In all 26 whole reactions that were checked against tabulated enthalpies (of metal halides, carbonyls and RuO₄), all four methods put the way from the gaseous precursor to the film too far uphill, by a mean 1.6 to 1.9 eV a molecule (47% to 57% of the mean size). Their spread doesn't show this error, and how it's shared among the steps is unknown.", "That check is of clean faces. Among spectators only two values were checked, water's binding among O on Ru and CO's barrier to burning among O on Rh (with 0.44 of a layer, against the measured 0.5), and the mean absolute error was 0.18 eV (20% of the mean size) in rev-vdW-DF2, 0.33 (37%) in r²SCAN+rVV10, 0.18 (21%) in optB88-vdW and 0.27 (30%) in RPBE. These are too few for a pass.", "A lower arrangement may exist. A fragment that is no step's reactant has seldom had such a start.", "Of 161 random states and tops on covered faces, a search twice as long from another seed found one lower by over 0.1 eV for 29 (18%), by 1.12 eV at most, and only a higher one for 25. It found one for 1 of the 2 that had none.", "In 14 random cases with no spin in the narrower cells, VASP's r²SCAN+rVV10 gave the saddles' heights over their two ends within 0.008 eV of this program's on average (1.0% of their mean size), and 0.04 eV at worst."], "outcome": "The top is a saddle that was converged on DFT's forces, with a negative curvature along its mode. DFT relaxations from its two sides gave the structures before and after it. Those could stop at 0.05 eV/Å, so either may be a shelf and no true minimum.", "top_above_the_reactants_eV": {"covered": {"rev-vdW-DF2": 0.91, "r²SCAN+rVV10": 0.89, "optB88-vdW": 0.87, "RPBE": 0.82, "range": "0.09 eV, 10% of their mean size (0.04 eV without RPBE)"}, "clean": {"rev-vdW-DF2": 0.6, "r²SCAN+rVV10": 0.63, "optB88-vdW": 0.61, "RPBE": 0.66}}, "top_above_the_free_molecule_eV": {"covered": {"rev-vdW-DF2": -0.67, "r²SCAN+rVV10": -1.06, "optB88-vdW": -1.06, "RPBE": 1.29, "range": "2.35 eV, 230% of their mean size (0.39 eV without RPBE)", "signs": "differ, but only by RPBE's"}, "clean": {"rev-vdW-DF2": -1.51, "r²SCAN+rVV10": -1.87, "optB88-vdW": -1.62, "RPBE": 0.08}}, "rise_of_the_top_from_the_clean_face_eV": {"rev-vdW-DF2": 0.84, "r²SCAN+rVV10": 0.81, "optB88-vdW": 0.56, "RPBE": 1.2, "range": "0.64 eV, 75% of their mean size (0.28 eV without RPBE)", "signs": "agree"}, "rates": {"about": "By transition-state theory, at kT/h over the highest in free energy of the top and the two sides, with no tunnelling, diffusion or count of equivalent paths. Where two fragments meet, a constant is per site, and is to be multiplied by both coverages. The adsorbate's atoms vibrate harmonically on a rigid slab, with imaginary modes and those under 50 cm⁻¹ raised to that, which understates the entropy of what is loosely bound. They leave out the layer's own vibrations and the entropy of its arrangements. The products apart have no energy here, so no rise to them is counted.", "°C": [200, 300, 400], "forward": {"rev-vdW-DF2_zero_point_change_to_the_top_eV": -0.04, "rev-vdW-DF2_prefactor_over_the_top_at_300_°C_per_s": "7.8e+12", "log10_rate_constant_per_s": {"rev-vdW-DF2": [3.6, 5.3, 6.4], "r²SCAN+rVV10": [3.8, 5.5, 6.6], "optB88-vdW": [4.1, 5.6, 6.8], "RPBE": [4.6, 6.1, 7.1], "range": [1.0, 0.8, 0.7], "range_without_RPBE": [0.5, 0.3, 0.4]}}, "from_the_gas": {"about": "Of an ideal gas that is trapped at every collision, and then either leaves or takes this step, on 15 sites a nm². It assumes a free way to where the path begins, which may be a ready hole in the layer, so the real chance may be orders of magnitude lower.", "collisions_per_site_and_s_at_10_Pa": [6500.0, 5900.0, 5500.0], "log10_chance_per_collision_if_the_way_in_is_free": {"rev-vdW-DF2": [0.0, -0.1, -0.3], "r²SCAN+rVV10": [0.0, 0.0, 0.0], "optB88-vdW": [0.0, 0.0, 0.0], "RPBE": [-18.8, -16.3, -14.6], "range": [18.8, 16.3, 14.6], "range_without_RPBE": [0.0, 0.1, 0.3]}}}, "in_rev-vdW-DF2": {"apart": {"NiCp(NO)*": "Ni to 1 Al and 2 Ni; N to 2 Al and 1 Ni; O to 1 Al"}, "along_the_path": {"before": {"eV_against_the_top_on_the_structures_mesh": -0.94, "parting_Ni1–N12_Å": 1.85, "bonded": "Ni to 1 Al and 2 Ni; N to 2 Al and 1 Ni; O to 1 Al"}, "top": {"eV_against_the_top_on_the_structures_mesh": 0.0, "parting_Ni1–N12_Å": 2.79, "bonded": "Ni to 2 Al and 2 Ni; N to 2 Al and 1 Ni; O to 1 Al"}, "after": {"eV_against_the_top_on_the_structures_mesh": -0.5, "parting_Ni1–N12_Å": 4.09, "bonded": "Ni to 2 Al and 1 Ni; N to 2 Al and 1 Ni; O to 1 Al"}}, "at_the_top": {"bonds_to_the_slab_Å": {"Ni1–Al(s)": [2.33, 2.96], "Ni1–Ni(s)": [2.43, 2.78], "N12–Ni(s)": [1.86], "N12–Al(s)": [1.91, 2.32], "O13–Al(s)": [1.83]}, "own_bonds_Å": {"Ni1–C2": 2.17, "Ni1–C4": 2.13, "C2–C4": 1.43, "Ni1–C6": 2.13, "C4–C6": 1.43, "Ni1–C8": 2.18, "C6–C8": 1.43, "Ni1–C10": 2.2, "C2–C10": 1.43, "C8–C10": 1.42, "N12–O13": 1.43}, "bader_charge_e": -2.16, "bader_charges_e": {"Ni1": -0.1, "C2": -0.1, "C4": -0.11, "C6": -0.13, "C8": -0.1, "C10": -0.09, "N12": -0.87, "O13": -0.89}, "work_function_eV": {"the_layer_alone": 3.87, "with_it": 4.08}, "moment_of_the_cell_μB": 0.54, "wavenumbers_cm-1": "82i 73 85 114 126 157 181 192 233 241 307 392 444 471 556 557 754 763 779 787 810 813 855 869 996 1004 1040 1045 1115 1246 1322 1329 1404 1416 3124 3134 3153 3171 3178", "to_the_nearest_spectators_Å": ["H5–H(l) 2.02", "H5–H(l) 2.06", "H7–H(l) 2.27"], "structure_Å": "Ni1 0.00 0.00 1.60; C2 -0.89 -0.45 3.52; H3 -1.62 -1.24 3.69; C4 -1.17 0.90 3.14; H5 -2.15 1.35 3.00; C6 0.07 1.59 3.01; H7 0.19 2.63 2.75; C8 1.11 0.67 3.35; H9 2.17 0.90 3.39; C10 0.52 -0.59 3.65; H11 1.04 -1.50 3.93; N12 -0.23 -2.73 1.06; O13 -0.90 -3.90 1.54; Al(s) 1.09 2.11 -0.18; Al(s) -1.24 0.68 -0.25; Ni(s) 1.25 -0.32 -0.47; Ni(s) -1.13 -1.74 -0.25; Al(s) 1.23 -2.81 -0.16; Al(s) -1.21 -4.42 -0.18; H(l) -3.11 -0.17 2.09; H(l) -4.18 1.69 2.88; H(l) -0.37 4.63 3.68"}}, "notes": ["Some of the clean face's values are from a cell of another width.", "In RPBE the reactant lies above the free molecule at this structure, so barriers and rates from that state mean little there."], "doubts": ["The barrier to getting through the layer from the gas has no estimate here, and may be what limits this step."], "run_times": ["a search for a fragment's layers with the learned potential PET-MAD (212 atoms): 7,617 s on 16 vCPUs (AMD EPYC).", "anneals by molecular dynamics, and relaxations with a learned potential, and not DFT (162 atoms): 103 s on one shared H100.", "relaxations with a learned potential, and not DFT (162 atoms): 2 s on one shared H100.", "rev-vdW-DF2 relaxation of a slab in our DFT code, 4 runs (162 atoms): 268 to 439 s each on 16 vCPUs (AMD EPYC).", "rev-vdW-DF2 single point on a slab in our DFT code, with a search for lower electronic states, 2 runs (162 atoms): 40 to 359 s each on 16 vCPUs (AMD EPYC).", "a search for a fragment's poses with the learned potential PET-MAD (125 atoms): 1,321 s on 16 vCPUs (AMD EPYC).", "a search for a step's saddles with the learned potential PET-MAD, 2 runs (125 to 175 atoms): 2,107 to 3,204 s each on 16 vCPUs (Intel Xeon).", "a search for a fragment's poses among spectators with the learned potential PET-MAD (175 atoms): 3,491 s on 16 vCPUs (Intel Xeon).", "rev-vdW-DF2 search for a saddle and its ends in our DFT code, with the learned potential PET-MAD choosing the steps (175 atoms): 3,891 s on 16 vCPUs (AMD EPYC).", "r²SCAN+rVV10 single point on a slab in our DFT code, with a search for lower electronic states (162 atoms): 246 s on 16 vCPUs (AMD EPYC).", "optB88-vdW single point on a slab in our DFT code, with a search for lower electronic states (162 atoms): 82 s on 16 vCPUs (AMD EPYC).", "RPBE single point on a slab in our DFT code, with a search for lower electronic states (162 atoms): 63 s on 16 vCPUs (AMD EPYC).", "rev-vdW-DF2 single point on a slab in our DFT code, with a search for lower electronic states (175 atoms): 355 s on 32 vCPUs (AMD EPYC).", "r²SCAN+rVV10 single point on a slab in our DFT code, with a search for lower electronic states (175 atoms): 364 s on 32 vCPUs (AMD EPYC).", "optB88-vdW single point on a slab in our DFT code, with a search for lower electronic states (175 atoms): 1,091 s on 32 vCPUs (Intel Xeon).", "RPBE single point on a slab in our DFT code, with a search for lower electronic states (175 atoms): 323 s on 32 vCPUs (Intel Xeon).", "rev-vdW-DF2 force constants of an adsorbate by finite differences in our DFT code, 3 runs (175 atoms): 1,860 to 3,472 s each on 16 vCPUs (Intel Xeon)."]}